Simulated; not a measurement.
{"formula": "Y3NbRu4", "space_group": "P4/mmm", "property": "orbital make-up of the electronic states", "method": {"name": "r²SCAN, with Löwdin's projections of the states", "program": "our DFT code", "known_error": "In our tests on 61 crystals, our DFT code and VASP agreed within 0.05 eV on a centre and 1 point on a share nine times in ten, but another choice of orbitals often changes a share by 10 to 60% of itself, and typically moves a centre by 0.1 eV, or by 0.3 for an early metal's d and 0.7 for a metal's p."}, "notes": ["Our DFT code projects the states on free atoms' orbitals, made orthogonal by Löwdin's method, and our own script averages over energy, so counts and shares are approximate.", "A shell's centre is the mean energy of the middle 80% of its filled states, over all its element's atoms, and its marks are the means around their 10% and 90% points. Its count includes its share of the bonds, so a formally empty shell has one too.", "Energies are from the Fermi level, and states are counted down to −12 eV, or −17 for Y 4d and Nb 4d. A shell may have gaps between its marks, so its centre is a mean and needn't be a level. Weight in a distant band can pull a mark far out, and the centre too.", "Densities of states are of both spins, and are converged to about 5%, except beside narrow peaks and in dips. Those at the Fermi level are averaged over about 0.1 eV, so beside a steep edge they take in its tail.", "The rest of the states lies in shells that aren't named, such as most elements' outer s, or in no orbital, as between the atoms. Most metals' empty p shells aren't projected on, so their neighbours' counts and shares take in part of that weight.", "The d shell of Y is wide enough to take in part of the neighbours' states, so its weight in the filled states and at the Fermi level can be too high."], "values": {"filled_shells": {"Y 4d": {"electrons_per_atom": 2.1, "centre_eV": -1.99, "lower_mark_eV": -3.4, "upper_mark_eV": -0.6}, "Nb 4d": {"electrons_per_atom": 3.9, "centre_eV": -3.01, "lower_mark_eV": -4.3, "upper_mark_eV": -1.0}, "Ru 4d": {"electrons_per_atom": 7.4, "centre_eV": -1.94, "lower_mark_eV": -3.5, "upper_mark_eV": -0.7}}, "states_at_the_fermi_level_per_eV_per_atom": 0.36, "mean_states_per_eV_per_atom_in_ranges_from_the_fermi_level": {"−1.5 to 0 eV": 1.26, "−0.3 to 0 eV": 0.47, "0 to 0.3 eV": 0.35, "0 to 1.5 eV": 0.67}, "shares_at_the_fermi_level_percent": {"Ru 4d": 44, "Y 4d": 25, "Nb 4d": 8, "the rest": 23}, "states_at_the_fermi_level_per_eV_per_atom_of_its_element": {"Y 4d": 0.24, "Nb 4d": 0.22, "Ru 4d": 0.32}}, "structure": {"cell": {"a": 3.301, "c": 13.593}, "sites": [["Y", "1a", 0, 0, 0], ["Y", "2g", 0, 0, 0.2519], ["Nb", "1b", 0, 0, 0.5], ["Ru", "2h", 0.5, 0.5, 0.1287], ["Ru", "2h", 0.5, 0.5, 0.393]], "relaxed_in": "r²SCAN", "starting_structure": "a calculated one from the Alexandria database"}, "ground_state": {"method": "r²SCAN", "program": "our DFT code", "energy_above_hull_meV_per_atom": 31, "magnetic_order": "none"}, "notes_on_the_results": {"notes": ["Within 1.5 eV of the Fermi level the density of states, per eV and atom and averaged over about 0.1 eV, is highest (1.94) at −1.40 eV. Within 1.5 eV of the Fermi level it is lowest (0.34) at +0.10 eV."]}, "run_times": {"this_property": ["Our DFT code, r²SCAN single point with density of states (8 atoms, 363 k-points, 2,000-point k-mesh for the density of states): 14 s on 16 vCPUs (AMD EPYC)."]}}